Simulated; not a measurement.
{"formula": "AgF", "space_group": "P2_1/m", "property": "electric field gradients and quadrupole couplings", "method": {"name": "r²SCAN", "program": "dft", "known_error": "In our tests on 74 crystals, 83 quadrupole couplings of various elements lay typically 10% from the measured ones, and within 25% four times in five, though small ones can be far off."}, "notes": ["The gradients are for atoms at rest. Vzz is the tensor's principal value of largest size.", "The remaining notes are on the crystal's structure and ground state.", "r²SCAN puts Cu's and Ag's filled d levels too high, so such a compound's gap is typically 1 to 2 eV too narrow, and can close."], "caution": "Some of these results are doubtful; see the notes after them.", "structure": {"cell": {"a": 3.719, "b": 3.173, "c": 4.933, "beta": 99.77}, "sites": [["Ag", "2e", 0.1971, 0.25, 0.2254], ["F", "2e", 0.2997, 0.25, 0.7292]], "relaxed_in": "r²SCAN", "starting_structure": "a calculated one from the Open Quantum Materials Database"}, "values": {"sites": {"Ag": {"Vzz_1e21_V_per_m2": -3.32, "asymmetry": 0.06, "Vzz_axis": "at 47° to its shortest bond (to F)"}, "F": {"Vzz_1e21_V_per_m2": 3.01, "asymmetry": 0.08}}}, "ground_state": {"method": "r²SCAN", "program": "dft", "energy_above_hull_meV_per_atom": 9, "magnetic_order": "none"}, "notes_on_the_results": {"notes": ["By Löwdin's projections, Ag's d orbitals hold 9.94 electrons, and dxy + dx²−y² − (dxz + dyz)/2 − dz² is 0.00, with z along the axis of Vzz. These counts move charge from anions to cations, so they compare only between sites with like neighbours, and to about 0.03 electron. A positive imbalance makes Vzz more positive, but uneven p orbitals, which aren't counted, often outweigh it.", "At F, a coarser mesh of k-points may change the gradient by up to a quarter, or by 0.04 × 10²¹ V/m² where it is small.", "The remaining notes are on the crystal's structure and ground state.", "The crystal lies 9 meV per atom above another structure of this formula, one from our own calculations in space group P6_3/mmc."]}, "run_times": {"this_property": ["r²SCAN single point with electric field gradients, 2 runs (4 atoms): 15 s (6,732 k-points) and 36 s (17,280 k-points) on 16 vCPUs (AMD EPYC).", "r²SCAN single point (4 atoms, 3,600 k-points): 11 s on 16 vCPUs (AMD EPYC).", "Together these used 17 vCPU-minutes."]}}